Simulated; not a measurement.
{"formula": "LaAsSe", "space_group": "Pnma", "property": "electric field gradients and quadrupole couplings", "method": {"name": "r²SCAN+rVV10", "program": "dft", "known_error": "These runs use's own PAW data, which differ from the ground state's."}, "notes": ["The gradients are for atoms at rest. Vzz is the tensor's principal value of largest size. A coupling is the size of eQVzz/h, for the isotope's tabulated quadrupole moment Q (Stone, IAEA, INDC(NDS)-0833, 2021)."], "caution": "Some of these results are doubtful; see the notes after them.", "structure": {"cell": {"a": 18.114, "b": 4.04, "c": 4.176}, "sites": [["La", "4c", 0.1413, 0.25, 0.2267], ["As", "4c", 0.0032, 0.25, 0.6908], ["Se", "4c", 0.3141, 0.25, 0.2295]], "relaxed_in": "r²SCAN+rVV10", "starting_structure": "a calculated one from the Alexandria database"}, "values": {"sites": {"La": {"Vzz_1e21_V_per_m2": 4.35, "asymmetry": 0.82, "isotope": "139La", "quadrupole_coupling_size_MHz": 21.7, "highest_NQR_line_MHz": 4.31}, "As": {"Vzz_1e21_V_per_m2": -33.4, "asymmetry": 0.3, "Vzz_axis": "along a", "isotope": "75As", "quadrupole_coupling_size_MHz": 251, "highest_NQR_line_MHz": 127}, "Se": {"Vzz_1e21_V_per_m2": -2.87, "asymmetry": 0.77}}}, "ground_state": {"method": "r²SCAN+rVV10", "program": "dft", "energy_above_hull_meV_per_atom": 13, "magnetic_order": "none"}, "notes_on_the_results": {"notes": ["By Löwdin's projections in the DFT code, As's p orbital along the axis of Vzz holds 1.46 electrons, and the two across it 0.99 each on average. These counts move charge from anions to cations, so they compare only between sites with like neighbours, and to about 0.03 electron. In our tests such counts followed large changes of a gradient, but not always those of about 10%.", "At La and Se, a coarser mesh of k-points may change the gradient by up to a quarter, or by 0.04 × 10²¹ V/m² where it is small.", "Where the asymmetry is near 1, Vzz's sign and axis say little.", "The remaining notes are on the crystal's structure and ground state.", "The crystal lies 13 meV per atom above another structure of this formula, one built by analogy with a form of CeAsSe, in space group Pnma too but with its atoms arranged differently.", "The ground state's bands, in r²SCAN+rVV10, touch or overlap only slightly, and that functional can close a real gap."]}, "run_times": {"this_property": ["r²SCAN+rVV10 single point with electric field gradients (12 atoms, 624 k-points): 2.6 min on 4 vCPUs (Intel Xeon).", "r²SCAN+rVV10 single point with electric field gradients on a coarser k-mesh as a check (12 atoms, 288 k-points): 25 s on 4 vCPUs (Intel Xeon).", "r²SCAN+rVV10 single point (12 atoms, 128 k-points): 50 s on 4 vCPUs (AMD EPYC).", "Together these used 15 vCPU-minutes."]}}